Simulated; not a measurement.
{"formula": "Sc2NiCuGa4", "space_group": "Amm2", "property": "optical response and colour of a metal", "method": {"name": "r²SCAN", "program": "dft", "known_error": "In our tests on 21 metals, its reflectance near 633 nm missed the measured one by 4 percentage points in the median, but by 19 to 28 in copper, TiN and AuAl₂, and in an earlier test by 38 in VN."}, "notes": ["The spectrum is that of independent particles, without local fields or spin–orbit coupling. The free electrons' damping isn't calculated, but taken as 0.1 eV. The transitions between bands are smeared by 0.1 eV, and their lifetimes, which would smooth peaks and dips, are left out.", "A reflectance is a flat surface's at normal incidence, and the colour is that of its mirror reflection in daylight. They and ε are means over polarisations. The film is free-standing and has that mean ε, and the sunlight is AM1.5G. The sphere is far smaller than the wavelength, and a value for a range is a mean over photon energy.", "The lowest plasmon is taken as the first energy at which ε₁ rises through zero with an ε₂ under 2, or under 5 if that zero is sharp. The strongest peak of energy loss can lie far higher. Over 8 eV ε₁ often grazes zero, so the plasmon can be many eV wide, and another zero could have counted. Its energy hasn't been tested against measurement."], "structure": {"cell": {"a": 6.37, "b": 4.07, "c": 9.568}, "sites": [["Sc", "2a", 0, 0, 0], ["Sc", "2b", 0.5, 0, 0.156], ["Ni", "2a", 0, 0, 0.2816], ["Cu", "2b", 0.5, 0, 0.8714], ["Ga", "4c", 0.1973, 0, 0.7103], ["Ga", "4c", 0.2972, 0, 0.4425]], "relaxed_in": "r²SCAN", "starting_structure": "a calculated one from the Open Quantum Materials Database"}, "values": {"unscreened_plasma_energy_of_free_electrons_eV": 3.48, "least_unscreened_plasma_energy_over_polarisations_eV": 2.58, "polarisation_of_plasmon_and_onset": "along b", "lowest_plasmon_eV": 14.69, "interband_onset_eV": null, "reflectance_percent": {"450 nm": 49, "550 nm": 52, "633 nm": 56, "650 nm": 56}, "permittivity_at_633_nm": {"ε1": 0.49, "ε2": 24}, "interband_ε2": {"0.5 eV": 30, "0.75 eV": 25, "1 eV": 31, "1.25 eV": 33, "1.5 eV": 31, "2 eV": 23, "3 eV": 16, "5 eV": 9.6}, "colour_CIELAB": {"L*": 78, "a*": 2, "b*": 3, "C*": 4}, "sunlight_absorbed_by_an_opaque_piece_percent": 45, "daylight_through_a_10_nm_film_percent": 22, "width_of_hyperbolic_range_eV": 0.0, "absorption_of_a_small_sphere_in_water_um2_per_um3": {"400 to 700 nm": 13, "700 to 1350 nm": 4.1}, "mean_interband_ε2_from_800_to_2500_nm": 30}, "ground_state": {"method": "r²SCAN", "program": "dft", "energy_above_hull_meV_per_atom": 0, "magnetic_order": "none"}, "notes_on_the_results": {"notes": ["The free electrons' plasma energy is 3.48 eV (2.6 along a, 3.9 along b and 3.8 along c). The plasmon is given for light polarised along b, where the crystal conducts best. That polarisation's ε₁ first rises through zero at 0.77 eV, but with an ε₂ of 20 that is too damped to count as a plasmon. The lowest zero that is sharp, or has little loss, is the plasmon at 14.69 eV.", "Up to 8 eV, the mean ε₂ of the transitions between bands has a local peak of 33 at 1.2 eV. For light polarised along b, the ε₂ of the transitions between bands is already over 1 at 0.3 eV, the lowest energy that is looked at, so no onset is given. A clear window, in which it stays under 1 just above the plasmon, is looked for only where the plasmon lies under 5 eV.", "At 633 nm, by axis, ε is −1.9 + 26i along a, 5.6 + 20i along b and −2.2 + 26i along c. Depending on the polarisation, it reflects 59% along a, 50% along b and 59% along c, a contrast of 9 points.", "The absorption of a small sphere of it in water has no strong, clear peak between 0.5 and 5 eV, but rises to 53 μm² per μm³ by 5 eV. The sphere's plasmon needs ε₁ near −3.5 and a small ε₂.", "From 2.33 eV to 4.06 eV, ε₁ is negative for one polarisation and positive for another, and that is the widest of several such stretches. But to count as hyperbolic it has to be larger in size than ε₂ in both, and no such range is 0.05 eV wide. Within that stretch it comes nearest at 2.72 eV, where ε is 2.4 + 16i along a, 4.1 + 15i along b and −4.0 + 17i along c."]}, "run_times": {"this_property": ["r²SCAN single point with independent-particle optics (8 atoms, 540 k-points, 270-point k-mesh for the optics, 109 bands, k·p interpolation between the k-points): 1.8 min on 4 vCPUs (AMD EPYC)."]}}